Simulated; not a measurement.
{"formula": "FeV3(PO4)6", "space_group": "R3", "property": "refractive index and optical absorption", "method": {"name": "r²SCAN+U by independent particles, moved to HSE06's gap, without excitons, local fields, phonons or spin–orbit coupling", "program": "dft", "known_error": "We have no test on magnets, and in our tests on 54 other crystals with direct gaps over 1.2 eV, it missed the refractive index measured below the gap by 3% on average."}, "notes": ["In a magnet one shift for all transitions is crude, and those within an ion's own shell, which colour many such crystals, are missing.", "The onsets share the error of HSE06's gap. In our tests on 44 magnetic insulators of 3d metals, HSE06 missed the measured gap, mostly an edge of absorption, by 0.7 eV on average, and was usually too wide.", "Coordinates of k are in the reciprocal axes of the conventional cell.", "The remaining notes are on the crystal's structure and ground state.", "In our tests on oxides, the gap in r²SCAN with a U missed measured ones by 0.5 eV on average, and was about as often too wide as too narrow.", "r²SCAN+U can choose the wrong magnetic order, or give one to a crystal that really has none."], "caution": "The crystal's structure or ground state is in some doubt; see the notes after the results.", "values": {"refractive_index_at_long_wavelengths": 2.17, "electronic_permittivity": 4.7, "refractive_index_at_589_nm": 2.47, "refractive_index_at_589_nm_by_polarisation": {"across c": 2.49, "along c": 2.43}, "birefringence_at_long_wavelengths": 0.047, "birefringence_at_589_nm": 0.052, "abbe_number": null, "onset_of_direct_absorption_at_1_per_μm_eV": 2.5, "onset_above_band_gap_eV": 0.03, "onset_of_direct_absorption_at_10_per_μm_eV": 2.72, "direct_absorption_at_589_nm_per_μm": 0, "efficiency_of_an_ideal_solar_cell_0.5_μm_thick_by_direct_absorption_percent": 12.1}, "structure": {"cell": {"a": 8.319, "c": 21.495}, "sites": [["Fe", "3a", 0, 0, 0.0007], ["V", "3a", 0, 0, 0.2222], ["V", "3a", 0, 0, 0.4995], ["V", "3a", 0, 0, 0.7186], ["P", "9b", 0.0499, 0.3868, 0.7762], ["P", "9b", 0.0594, 0.6726, 0.2771], ["O", "9b", -0.0186, 0.8115, 0.5503], ["O", "9b", 0.0638, 0.209, 0.7649], ["O", "9b", 0.07, 0.2199, 0.0554], ["O", "9b", 0.0043, 0.8246, 0.2707], ["O", "9b", 0.1419, 0.4927, 0.1194], ["O", "9b", 0.1828, 0.7419, 0.6169], ["O", "9b", 0.1561, 0.4745, 0.8365], ["O", "9b", 0.1937, 0.7334, 0.3327]], "relaxed_in": "r²SCAN+U (U = 2.5 eV on Fe and 1 eV on V)", "starting_structure": "a calculated one from the Materials Project"}, "ground_state": {"method": "r²SCAN+U", "program": "dft", "energy_above_hull_meV_per_atom": 38, "magnetic_order": "ferromagnetic", "kind_of_order_is_decided_in_this_method": false}, "notes_on_the_results": {"notes": ["Every transition is moved up by 0.94 eV, which makes the least direct gap 2.50 eV, as in HSE06. The band gap in HSE06 is 2.47 eV, and without phonons nothing is absorbed between the two.", "The transition across r²SCAN+U's least direct gap, at a point near k = (0.27, −0.18, 0.62), is weak: its Kane energy 2|p|²/m is 0.05 eV, as a mean over polarisations (0.01 across c and 0.13 along c). No transition at that point up to 3.0 eV higher has a mean Kane energy of 1 eV.", "The polarisations' onsets lie close together: their spread, from where one reaches 1 per μm to where all do, is 0.03 eV.", "Up to 10 eV, the mean ε₂, smoothed, has peaks of 8.1 at 3.4 eV, 1.9 at 7.3 eV and 0.92 at 9.0 eV.", "The mean index rises by 0.5581 from 656 to 486 nm, for an Abbe number of 2.6, which doesn't count, since the crystal absorbs at or near those wavelengths.", "Sunlight (AM1.5G) offers 6.5 mA/cm² above the band gap of 2.47 eV, of which a film 500 nm thick on a mirror, with no reflection at its front, absorbs 6.1. With only the radiative loss of a perfect absorber with that gap, a film's efficiency would be 12.1%.", "The remaining notes are on the crystal's structure and ground state.", "The magnetic order is undecided, since the lowest states are too close to rank with confidence. The spins lie 8.3 Å or more apart and hardly couple, so they would be paramagnetic at all but the lowest temperatures.", "The gap depends on the order: in r²SCAN+U and on the same k-points, another state, with opposed spins and no net moment, has a gap that is 0.06 eV wider."]}, "run_times": {"this_property": ["HSE06 single point with band energies (34 atoms, 16 k-points, bands at 5 k-points, spin-polarised): 2.0 min on 16 vCPUs (AMD EPYC).", "r²SCAN+U single point with independent-particle optics, 2 runs (34 atoms, 98 k-points, spin-polarised): 71 s (1 k-point for the optics, 67 empty bands) and 15 min (115 empty bands) on 16 vCPUs (AMD EPYC).", "Together these used 4.8 vCPU-hours."]}}